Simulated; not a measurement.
{"formula": "Ga2CrVO6", "space_group": "R3", "property": "band gap", "method": {"name": "HSE06, without phonons or spin–orbit coupling", "program": "dft", "known_error": "In our tests on 44 magnetic insulators of 3d metals, HSE06 missed the measured gap, mostly an edge of absorption, by 0.7 eV on average, and was usually too wide."}, "notes": ["The least direct gap is taken within one spin.", "HSE06's band edges were sought on its k-mesh, at points where the ground state's bands lie at or near their edges, and where its own levels pointed to a narrower gap. So a place that symmetry doesn't fix is usually taken from those bands, and is only rough.", "Excitations within a partly filled d shell can absorb light far below this gap.", "Coordinates of k are in the reciprocal axes of the conventional cell.", "The remaining notes are on the crystal's structure and ground state.", "r²SCAN+U can choose the wrong magnetic order, or give one to a crystal that really has none."], "values": {"band_gap_eV": 3.11, "gap_type": "indirect, but nearly direct", "valence_top_at": "near k = (0.25, 0, 1)", "conduction_bottom_at": "zone-boundary point k = (0.5, 0, 0.5)", "least_direct_gap_eV": 3.13, "least_direct_gap_at": "zone-boundary point k = (0.5, 0, 0.5)", "sizes_of_the_largest_moments_within_atomic_spheres_μB": {"Cr": 2.49, "V": 1.55}}, "structure": {"cell": {"a": 5.021, "c": 13.543}, "sites": [["Ga", "3a", 0, 0, 0], ["Ga", "3a", 0, 0, 0.4977], ["Cr", "3a", 0, 0, 0.7038], ["V", "3a", 0, 0, 0.2074], ["O", "9b", 0.0012, 0.3055, 0.1064], ["O", "9b", 0.0053, 0.7001, 0.6073]], "relaxed_in": "r²SCAN+U (U = 1 eV on Cr and 1 eV on V)", "starting_structure": "a calculated one from the Alexandria database"}, "ground_state": {"method": "r²SCAN+U", "program": "dft", "energy_above_hull_meV_per_atom": 33, "band_gap_eV": 1.54, "magnetic_order": "ferromagnetic"}, "notes_on_the_results": {"notes": ["Both edges belong to the majority spin."]}, "run_times": {"this_property": ["HSE06 single point with band energies (10 atoms, 4×4×4 k-mesh, bands at 1 k-point, spin-polarised): 35 s on 16 vCPUs (AMD EPYC)."]}}